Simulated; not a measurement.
{"formula": "Pd3AuTe6", "space_group": "R3", "property": "orbital make-up of the electronic states", "method": {"name": "r²SCAN+rVV10, with Löwdin's projections of the states", "program": "our DFT code", "known_error": "In our tests on 61 crystals, our DFT code and VASP agreed within 0.05 eV on a centre and 1 point on a share nine times in ten, but another choice of orbitals often changes a share by 10 to 60% of itself, and typically moves a centre by 0.1 eV, or by 0.3 for an early metal's d and 0.7 for a metal's p."}, "notes": ["Our DFT code projects the states on free atoms' orbitals, made orthogonal by Löwdin's method, and our own script averages over energy, so counts and shares are approximate.", "A shell's centre is the mean energy of the middle 80% of its filled states, over all its element's atoms, and its marks are the means around their 10% and 90% points. Its count includes its share of the bonds, so a formally empty shell has one too.", "Energies are from the Fermi level, and states are counted down to −12 eV, or −17 for Te 5s and Te 5p. A shell may have gaps between its marks, so its centre is a mean and needn't be a level. Weight in a distant band can pull a mark far out, and the centre too.", "Densities of states are of both spins, and are converged to about 5%, except beside narrow peaks and in dips. Those at the Fermi level are averaged over about 0.1 eV, so beside a steep edge they take in its tail.", "The rest of the states lies in shells that aren't named, such as most elements' outer s, or in no orbital, as between the atoms. Most metals' empty p shells aren't projected on, so their neighbours' counts and shares take in part of that weight.", "These states are calculated without spin–orbit coupling, which would split Au 5d and Te 5p."], "structure": {"cell": {"a": 7.006, "c": 17.835}, "sites": [["Pd", "3a", 0, 0, 0], ["Pd", "3a", 0, 0, 0.1984], ["Pd", "3a", 0, 0, 0.5047], ["Au", "3a", 0, 0, 0.7055], ["Te", "9b", 0.014, 0.3058, 0.1015], ["Te", "9b", 0.0238, 0.668, 0.2665]], "relaxed_in": "r²SCAN+rVV10", "starting_structure": "a calculated one from the Alexandria database"}, "values": {"filled_shells": {"Pd 4d": {"electrons_per_atom": 9.2, "centre_eV": -3.68, "lower_mark_eV": -5.4, "upper_mark_eV": -2.0}, "Au 5d": {"electrons_per_atom": 9.6, "centre_eV": -4.97, "lower_mark_eV": -6.0, "upper_mark_eV": -3.1}, "Te 5s": {"electrons_per_atom": 1.9, "centre_eV": -11.68, "lower_mark_eV": -12.8, "upper_mark_eV": -6.4}, "Te 5p": {"electrons_per_atom": 4.2, "centre_eV": -3.4, "lower_mark_eV": -6.0, "upper_mark_eV": -0.7}}, "states_at_the_fermi_level_per_eV_per_atom": 0.51, "mean_states_per_eV_per_atom_in_ranges_from_the_fermi_level": {"−1.5 to 0 eV": 0.53, "−0.3 to 0 eV": 0.46, "0 to 0.3 eV": 0.49, "0 to 1.5 eV": 0.62}, "shares_at_the_fermi_level_percent": {"Te 5p": 70, "Pd 4d": 18, "Au 5d": 4, "Te 5s": 4, "the rest": 4}, "states_at_the_fermi_level_per_eV_per_atom_of_its_element": {"Pd 4d": 0.31, "Au 5d": 0.22, "Te 5s": 0.033, "Te 5p": 0.59}}, "ground_state": {"method": "r²SCAN+rVV10", "program": "our DFT code", "energy_above_hull_meV_per_atom": 106, "magnetic_order": "none"}, "notes_on_the_results": {"notes": ["Within 1.5 eV of the Fermi level the density of states, per eV and atom and averaged over about 0.1 eV, is highest (0.91) at +1.35 eV. Within 1.5 eV of the Fermi level it is lowest (0.43) at −0.20 eV."]}, "run_times": {"this_property": ["Our DFT code, r²SCAN+rVV10 single point with density of states (10 atoms, 6×6×6 k-mesh, 12×12×12 k-mesh for the density of states): 2.1 min on 16 vCPUs (Intel Xeon)."]}}